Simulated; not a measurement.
{"formula": "Sr2Au2AsP", "space_group": "P-6m2", "property": "band gap", "method": {"name": "HSE06, without phonons or spin–orbit coupling, but for the values that name the coupling", "program": "dft", "known_error": "In our tests HSE06 closed several narrow gaps, of up to 0.3 eV, and an optical one of 0.75 eV. A zero can also be false where the real crystal has a lower symmetry."}, "caution": "The crystal's structure or ground state is in some doubt; see the notes after the results.", "values": {"band_gap_eV": 0.0, "band_gap_with_spin_orbit_eV": 0.0}, "structure": {"cell": {"a": 4.421, "c": 8.501}, "sites": [["Sr", "2g", 0, 0, 0.2456], ["Au", "1c", "1/3", "2/3", 0], ["Au", "1f", "2/3", "1/3", 0.5], ["As", "1d", "1/3", "2/3", 0.5], ["P", "1e", "2/3", "1/3", 0]], "relaxed_in": "r²SCAN", "starting_structure": "a calculated one from the Open Quantum Materials Database"}, "ground_state": {"method": "r²SCAN", "program": "dft", "energy_above_hull_meV_per_atom": 7, "band_gap_eV": 0.0, "band_gap_with_spin_orbit_eV": 0.0, "magnetic_order": "none"}, "notes_on_the_results": {"notes": ["The valence and conduction bands overlap, by at least 0.10 eV.", "When HSE06 is made self-consistent with spin–orbit coupling, any gap is still under 0.05 eV.", "The remaining notes are on the crystal's structure and ground state.", "The ground state's bands, in r²SCAN, touch or overlap only slightly, and that functional can close a real gap."]}, "run_times": {"this_property": ["HSE06 single point with band energies (6 atoms, 144 k-points, bands at 4 k-points): 38 s on 16 vCPUs (AMD EPYC).", "HSE06+SOC single point with band energies (6 atoms, 144 k-points, bands at 1 k-point): 2.2 min on 16 vCPUs (AMD EPYC).", "Together these used 45 vCPU-minutes."]}}